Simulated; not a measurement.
{"formula": "Ag2HgSiTe2Se2", "space_group": "C2", "property": "Seebeck coefficient against doping and temperature", "of": {"carriers": "holes"}, "method": {"name": "Boltzmann equation at a constant relaxation time, on HSE06's bands with spin–orbit coupling, as our own script fitted them to its levels and r²SCAN's", "program": "The DFT code and BoltzTraP2 26.3.1", "known_error": "In our tests on 16 doped crystals with gaps under 1 eV in r²SCAN, it missed 66 measured coefficients by 20 μV/K in the median, and nine in ten by under 70."}, "notes": ["BoltzTraP2 interpolated the bands from 346 k-points that symmetry leaves distinct, and misses further points near the edges by about 1 meV.", "Each mass is that of one parabolic band with as many holes and the same conductivity or Seebeck coefficient. Those are of the holes alone, and count the undoped crystal's own among them.", "The values without an axis are for grains of all orientations side by side. In so low a symmetry the axes are the conductivity's principal ones, which are found anew at each doping and temperature.", "While one sign of carrier conducts, the coefficient depends on how the relaxation time changes with energy, and not on its length. The second set of values has scattering in proportion to the density of states, which in doped crystals missed measurements by more, nearly always falling short, and sometimes had the wrong sign.", "Doping only moves the Fermi level in the static crystal's bands, which is crude at 10²¹ per cm³. Phonon drag and polarons are left out, and whether the crystal can be so doped or so heated isn't calculated.", "The remaining notes are on the crystal's structure and ground state.", "r²SCAN+rVV10 puts Cu's and Ag's filled d levels too high, so such a compound's gap is typically 0.6 to 1.1 eV too narrow, and can close.", "With spin–orbit coupling a gap in r²SCAN+rVV10 is usually too narrow, so it needn't be nearer the real one than the gap without."], "caution": "Some of these results are doubtful; see the notes after them.", "structure": {"cell": {"a": 13.377, "b": 6.056, "c": 6.024, "beta": 115.11}, "sites": [["Ag", "4c", 0.2454, 0, 0.292], ["Hg", "2a", 0, 0.609, 0], ["Si", "2b", 0, 0.0854, 0.5], ["Te", "4c", 0.1346, 0.8299, 0.8264], ["Se", "4c", 0.1062, 0.2772, 0.3553]], "relaxed_in": "r²SCAN+rVV10", "starting_structure": "a calculated one from the Open Quantum Materials Database"}, "values": {"net_doping_per_cm3": [1e+18, 1e+19, 1e+20, 1e+21], "seebeck_coefficient_microvolt_per_K": {"300 K": [408, 222, 114, 65], "600 K": [578, 384, 223, 108], "900 K": [591, 479, 294, 137]}, "seebeck_coefficient_with_scattering_by_density_of_states_microvolt_per_K": {"300 K": [326, 140, 14, 20], "600 K": [444, 250, 84, 35], "900 K": [12, 325, 153, 53]}, "seebeck_coefficient_by_axis_microvolt_per_K": {"best conducting": {"300 K": [395, 207, 89, 69], "600 K": [542, 349, 190, 111], "900 K": [580, 447, 266, 138]}, "second": {"300 K": [415, 233, 132, 59], "600 K": [601, 407, 242, 98], "900 K": [610, 494, 307, 127]}, "third": {"300 K": [458, 274, 150, 67], "600 K": [633, 438, 260, 114], "900 K": [578, 513, 322, 148]}}, "conductivity_over_relaxation_time_1e18_per_ohm_m_s": {"300 K": [0.065, 0.6, 4.3, 31], "600 K": [0.044, 0.43, 3.8, 29], "900 K": [0.037, 0.34, 3.2, 26]}, "conductivity_over_relaxation_time_by_axis_1e18_per_ohm_m_s": {"best conducting": {"300 K": [0.12, 1.1, 6.2, 38], "600 K": [0.064, 0.62, 4.9, 36], "900 K": [0.045, 0.42, 3.8, 32]}, "second": {"300 K": [0.057, 0.54, 4.4, 31], "600 K": [0.045, 0.44, 4.1, 29], "900 K": [0.041, 0.38, 3.7, 26]}, "third": {"300 K": [0.021, 0.21, 2.3, 22], "600 K": [0.022, 0.23, 2.3, 21], "900 K": [0.024, 0.22, 2.2, 20]}}, "undoped_seebeck_coefficient_microvolt_per_K": {"600 K": -445, "900 K": -330}, "undoped_seebeck_coefficient_with_scattering_by_density_of_states_microvolt_per_K": {"600 K": -731, "900 K": -490}, "undoped_seebeck_coefficient_by_axis_microvolt_per_K": {"best conducting": {"600 K": -342, "900 K": -343}, "second": {"600 K": -441, "900 K": -320}, "third": {"600 K": -583, "900 K": -324}}, "undoped_conductivity_over_relaxation_time_1e18_per_ohm_m_s": {"600 K": 0.00058, "900 K": 0.021}, "undoped_conductivity_over_relaxation_time_by_axis_1e18_per_ohm_m_s": {"best conducting": {"600 K": 0.00065, "900 K": 0.023}, "second": {"600 K": 0.00059, "900 K": 0.023}, "third": {"600 K": 0.0005, "900 K": 0.018}}, "undoped_carriers_of_each_sign_per_cm3": {"600 K": 2800000000000000.0, "900 K": 1.2e+17}, "fermi_level_below_the_valence_band_top_eV": {"300 K": [-0.06, 0.01, 0.11, 0.27], "600 K": [-0.2, -0.07, 0.06, 0.25], "900 K": [-0.37, -0.2, -0.01, 0.22]}, "conductivity_mass_in_electron_masses": {"300 K": [0.44, 0.47, 0.66, 0.92], "600 K": [0.65, 0.66, 0.75, 0.98], "900 K": [0.83, 0.83, 0.88, 1.1]}, "seebeck_mass_in_electron_masses": {"300 K": [0.51, 0.54, 0.91, 2.2], "600 K": [0.96, 0.99, 1.3, 2.0], "900 K": [1.4, 1.4, 1.5, 1.8]}, "highest_power_factor_over_relaxation_time_1e10_W_per_m_K2_s": {"300 K": 13, "600 K": 34, "900 K": 50}, "doping_at_that_power_factor_per_cm3": {"300 K": 9e+20, "600 K": 8e+20, "900 K": 8e+20}, "seebeck_coefficient_at_that_power_factor_microvolt_per_K": {"300 K": 68, "600 K": 120, "900 K": 152}, "with_a_coefficient_of_at_least_100_microvolt_per_K": {"highest_power_factor_over_relaxation_time_1e10_W_per_m_K2_s": {"300 K": 8.4}, "doping_at_that_power_factor_per_cm3": {"300 K": 2e+20}, "seebeck_coefficient_at_that_power_factor_microvolt_per_K": {"300 K": 100}}, "gap_of_these_bands_eV": 0.88}, "ground_state": {"method": "r²SCAN+rVV10", "program": "dft", "energy_above_hull_meV_per_atom": 67, "magnetic_order": "none"}, "notes_on_the_results": {"notes": ["The bands are r²SCAN's, corrected by a fit to HSE06's own levels at 37 k-points. Near the edges the fit misses a point that is left out of it by about 4 meV, on average.", "The bands have a gap of 0.88 eV, against a gap of 0.49 eV in r²SCAN with spin–orbit coupling. HSE06 was made self-consistent on a thin k-mesh, which can widen a narrow gap by about 0.05 eV.", "Within 0.3 eV of their top, the valence bands have maxima at Γ (one valley), at a point near k = (0, 0.44, 0.5) (2 valleys, in one spin–orbit branch, 0.14 eV lower), at a point near k = (0.06, 0, −0.03) (2 valleys, in one spin–orbit branch, 0.20 eV lower) and at a point near k = (0, 0.44, 0.5) (2 valleys, in one spin–orbit branch, 0.24 eV lower). Here k is in the reciprocal axes of the conventional cell. Valleys with a barrier of under 15 meV between them count as one. Where the coupling parts the spins, a valley that is named for a point may lie beside it.", "The undoped crystal's own electrons and holes change the coefficient by 10 μV/K or more up to 10¹⁸ per cm³ at 900 K, and the second set's often at heavier doping and lower temperature too. Those values hang on the gap, and on giving electrons and holes the same relaxation time.", "The undoped values hang on the gap, and the coefficient above all on the assumption that electrons and holes have the same relaxation time. At 600 K they hold only for a perfect crystal, since a real one's defects can outnumber so few carriers. At 300 K the gap is too wide for the sums to give them.", "The highest power factor is sought among the dopings of 10¹⁷ to 10²¹ per cm³ that give the coefficient the carriers' own sign, and leave the Fermi level within 0.5 eV of the gap. At 300 K its coefficient is under 100 μV/K in size, so the carriers' own conduction of heat would leave a poor thermoelectric."]}, "run_times": {"this_property": ["r²SCAN single point, 2 runs (8 atoms): 14 s (48 k-points) and 39 s (200 k-points) on 4 vCPUs (AMD EPYC).", "r²SCAN single point with band energies (8 atoms, 120 k-points, bands at 179 k-points): 18 s on 16 vCPUs (AMD EPYC).", "r²SCAN single point with band energies, 3 runs (8 atoms, 120 k-points): from 20 s (bands at 6 k-points) to 32 s (bands at 34 k-points) on 4 vCPUs (AMD EPYC), summing to 81 s.", "r²SCAN+SOC single point with band energies, 7 runs (8 atoms, 96 k-points): from 20 s (bands at 7 k-points) to 87 s (bands at 58 k-points) on 16 vCPUs, summing to 5.7 min.", "Gaussian-process model of a hybrid's correction to the bands, 3 runs: 2 s each on 4 vCPUs (AMD EPYC), summing to 6 s.", "HSE06+SOC single point with band energies, 2 runs (8 atoms, 16 k-points, light settings): 2.5 min (bands at 12 k-points) and 3.2 min (bands at 18 k-points) on 16 vCPUs (AMD EPYC).", "BoltzTraP2, band interpolation and Boltzmann transport (8 atoms, 8 bands, 346 irreducible k-points): 23 s on 4 vCPUs (AMD EPYC).", "BoltzTraP2, band interpolation and search for valleys (8 atoms, 8 bands, 346 irreducible k-points): 20 s on 4 vCPUs (AMD EPYC).", "Together these used 3.3 vCPU-hours."]}}